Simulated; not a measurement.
{"title": "First ligand exchange, on hydroxylated monoclinic HfO₂(001), with 7.6 bridging OH per nm²: Sn(NMe₂)₄ binds at O–H and loses NMe₂ as HNMe₂", "sort": "first ligand exchange", "process": "Steps of this sort occur in a precursor's half-cycle of atomic layer deposition. These molecules and this surface are one of many combinations that were calculated for comparison, and need not be a working process.", "equation": "O–H* + Sn(NMe₂)₄ → O–Sn(NMe₂)₃* + HNMe₂", "notation": "A star marks what is bound to the surface. NMe₂ is dimethylamido.", "surface": "hydroxylated monoclinic HfO₂(001), with 7.6 bridging OH per nm²", "molecules": ["Sn(NMe₂)₄, tetrakis(dimethylamido)tin (TDMASn)", "HNMe₂, dimethylamine"], "series": [{"series": "on several surfaces: Sn(NMe₂)₄ binds at X–H and loses NMe₂ as HNMe₂", "what_changes": "the surface", "here": "hydroxylated monoclinic HfO₂(001), with 7.6 bridging OH per nm²"}, {"series": "on hydroxylated monoclinic HfO₂(001), with 7.6 bridging OH per nm²: M(NMe₂)₄ binds at O–H and loses NMe₂ as HNMe₂", "what_changes": "the central atom M", "here": "Sn"}, {"series": "on hydroxylated monoclinic HfO₂(001), with 7.6 bridging OH per nm²: Sn(NMe₂)₄ loses one NMe₂ after another, the first as it arrives from the gas", "what_changes": "the number of ligands already lost", "here": 0}], "method": {"slab": "The slab was cut from the bulk crystal, with 4 trilayers, of which the lowest is held. Water was split on it, at places that were sought with the learned potential PET-MAD and ranked in r²SCAN+rVV10. Its back has the same ending, which is held too. The cell has r²SCAN+rVV10's own lattice constants. For this record DFT relaxed all but the 36 held atoms of the slab's 120 (Hf₃₂H₁₆O₇₂), in a periodic cell of 10.18 by 10.37 Å at 90° (1.06 nm²) that is 30 Å high.", "dft": "Plane-wave PAW DFT in our DFT code, with a cutoff of 540 eV (around which the plane waves fade out), the Γ point alone, Gaussian smearing of 0.01 eV and a dipole correction. Each gas is one molecule in a box, at the same cutoff. Structures were converged on r²SCAN+rVV10's own forces, to 0.03 eV/Å unless a doubt says otherwise, by our optimiser, in which a learned potential only chooses the next point. Each energy is then a single point with a search for lower electronic states, magnetic ones included. The values in HSE06-D3(BJ), rev-vdW-DF2, RPBE and ωB97M-V are such single points on r²SCAN+rVV10's structures, and not those methods' own minima or saddles. RPBE has no dispersion term, so can put a state that dispersion binds, as it does a large adsorbed molecule, far too high.", "search": "Paths were searched with the potential PET-MAD (PET-MAD-S 1.6, learned from r²SCAN without spin), with D3(BJ) added. From 28 choices of reacting atoms it relaxed 224 poses with the bonds half made, tried to climb from 33 of them to saddles, and drove the bonds from 20 other starts, and found 33 paths, repeats included. The choices were of these sorts: at an OH bonded to two Hf, with that group's own hydrogen; at an OH bonded to two Hf, with the proton of a neighbour, an OH bonded to two Hf; at an O atom bonded to two Hf, with the proton of a neighbour, an OH bonded to two Hf; at an OH bonded to two Hf, with that group's own hydrogen, from a start that also touches an OH bonded to two Hf; at an OH bonded to two Hf, with that group's own hydrogen, from a start that also touches an O atom bonded to two Hf. A second learned potential made 190 further searches for saddles and relaxed 200 poses of the adsorbed gas. 4 of the lowest paths were then tried in DFT. The record gives one that runs downhill from the gas if there is one, and otherwise the lowest, preferring those without side reactions. Each saddle has a negative curvature in DFT, and was followed down on both sides. A lower path, or another reaction altogether, may exist. Any barrier between the gas and the path's start wasn't searched for in DFT.", "zero_point_terms": "They are harmonic, from the vibrations of 20 atoms at and around the reacting bonds, with all the others held. Each is for r²SCAN+rVV10's own states, and needn't suit a method whose value is between others. None is given for a value whose free molecule isn't wholly among those atoms.", "warnings": "The optimiser's points go through the program's interface for dynamics, which can warn of a trajectory's energy whenever the search jumps to an unrelated structure. A real change of electronic state at a given structure shows against its single point, and is then listed as a doubt."}, "known_errors": ["This sort of step missed our check against measurements. Against 4 measured apparent activation energies, of silanes with silica's OH and of water with Al–CH₃, with zero-point terms added, r²SCAN+rVV10 was off by 0.27 eV on average (31% of their mean size), and too low in 2. On the same structures the error was 0.26 eV (30%) in HSE06-D3(BJ), 0.28 eV (33%) in rev-vdW-DF2, 0.48 eV (56%) in RPBE. Of 5 differences over 0.3 eV between those cases, r²SCAN+rVV10 had the right sign in 3, and was off by 0.45 eV (55%) on average. One reference was measured in supercritical CO₂, and one is our slope through two measured rates. No barrier of a metal precursor, or on a nitride, was checked. As a rough test of energies, one molecule's ligand exchanges in r²SCAN+rVV10 released this share of a whole cycle's measured heat, which includes the film's condensation: 72% for Al₂O₃.", "In 97 random steps of this kind, searched with one potential, a second search with twice the tries found a path more than 0.1 eV lower, or one with no barrier, in 16, where barriers averaged 0.9 eV. Three slower ones hadn't ended, and neither search can find a mechanism that wasn't among its routes.", "On our structures, mostly of non-metals, VASP's single points repeated 133 of r²SCAN+rVV10's barriers to 0.008 eV on average (1% of their mean size), and 159 reaction energies to 0.012 eV (1%). A finer k-mesh moved such values by under 0.01 eV on average (under 1%), and by 0.17 eV at most.", "Energies are electronic ones, extrapolated to no smearing, with no zero-point, thermal or entropy terms and no spin–orbit coupling. They hold for this slab and coverage, and the slab's size wasn't varied for this case."], "doubts": ["Some of these results are doubtful; see the notes after them."], "reacting_bonds": {"site_and_mechanism": "at an O atom bonded to two Hf, with the proton of a neighbour, an OH bonded to two Hf", "bonds_to_form": ["H112–N132", "Sn121–O106"], "bonds_to_break": ["O104–H112"], "bonds_free_to_break_or_stay": ["Sn121–N132"]}, "outcome": "One saddle was found on the path. The path's largest rise is from the path's end to the products apart.", "values": [{"quantity": "barrier", "definition": "The energy of the saddle less that of the path's start.", "eV": {"r²SCAN+rVV10": 0.01, "HSE06-D3(BJ)": 0.04, "rev-vdW-DF2": 0.01, "RPBE": 0.04, "ωB97M-V": 0.05}, "agreement": "The slab's 4 methods with dispersion span 0.04 eV.", "zero_point_term_to_add_eV": {"r²SCAN+rVV10": -0.05}}, {"quantity": "saddle's energy from the gas", "definition": "The energy of the saddle less that of the reactants apart. It's negative where the saddle lies below the gas's level.", "eV": {"r²SCAN+rVV10": -2.13, "HSE06-D3(BJ)": -2.09, "rev-vdW-DF2": -1.66, "RPBE": 1.23, "ωB97M-V": -2.03}, "agreement": "The slab's 4 methods with dispersion agree on the sign, and span 0.47 eV, or 22% of r²SCAN+rVV10's value. RPBE, without dispersion, has the opposite sign to r²SCAN+rVV10."}, {"quantity": "reverse barrier", "definition": "The energy of the saddle less that of the path's end.", "eV": {"r²SCAN+rVV10": 0.17, "HSE06-D3(BJ)": 0.15, "rev-vdW-DF2": 0.18, "RPBE": 0.23, "ωB97M-V": 0.22}, "agreement": "The slab's 4 methods with dispersion span 0.07 eV, or 41% of r²SCAN+rVV10's value.", "zero_point_term_to_add_eV": {"r²SCAN+rVV10": -0.13}}, {"quantity": "largest rise", "definition": "Each method's own largest rise from one state to a later one, between the reactants and the products, among the states that it calculated. In r²SCAN+rVV10 it's from the path's end to the products apart.", "eV": {"r²SCAN+rVV10": 0.66, "HSE06-D3(BJ)": 0.58, "rev-vdW-DF2": 0.57, "RPBE": 1.23, "ωB97M-V": 0.59}, "agreement": "The slab's 4 methods with dispersion span 0.09 eV, or 14% of r²SCAN+rVV10's value.", "zero_point_term_to_add_eV": {"r²SCAN+rVV10": -0.08}}, {"quantity": "adsorption energy", "definition": "The energy of the path's start less that of the reactants apart. It's negative where the gas binds, before it reacts. Only places near the reacting sites were searched.", "eV": {"r²SCAN+rVV10": -2.14, "HSE06-D3(BJ)": -2.13, "rev-vdW-DF2": -1.67, "RPBE": 1.18, "ωB97M-V": -2.09}, "agreement": "The slab's 4 methods with dispersion agree on the sign, and span 0.47 eV, or 22% of r²SCAN+rVV10's value. RPBE, without dispersion, has the opposite sign to r²SCAN+rVV10."}, {"quantity": "reaction energy", "definition": "The energy of the products apart less that of the reactants apart. It's negative where the step releases energy. The surface after was relaxed from this path's end, and may not be in its lowest form.", "eV": {"r²SCAN+rVV10": -1.63, "HSE06-D3(BJ)": -1.66, "rev-vdW-DF2": -1.28, "RPBE": 0.42, "ωB97M-V": -1.66}, "agreement": "The slab's 4 methods with dispersion agree on the sign, and span 0.38 eV, or 23% of r²SCAN+rVV10's value. RPBE, without dispersion, has the opposite sign to r²SCAN+rVV10."}, {"quantity": "reaction energy to the lowest product found", "definition": "The same equation's energy, to the lowest product of a separate search over sites and conformers, which a learned potential proposed and DFT relaxed. No path to that product was calculated. This case's series take this value. Its route or site, before it relaxed: at an OH bonded to two Hf, with that group's own hydrogen, from a start that also touches an OH bonded to two Hf. In it O102 is bonded to Hf94, Sn121 and Hf97; O114 is bonded to H117, Hf98, Sn121 and Hf94; Sn121 is bonded to N150, N123, O102, N141, O114 and O107.", "eV": {"r²SCAN+rVV10": -2.29, "HSE06-D3(BJ)": -2.27, "rev-vdW-DF2": -1.79, "RPBE": 0.12, "ωB97M-V": -2.35}, "agreement": "The slab's 4 methods with dispersion agree on the sign, and span 0.56 eV, or 24% of r²SCAN+rVV10's value. RPBE, without dispersion, has the opposite sign to r²SCAN+rVV10."}, {"quantity": "reaction energy before anything leaves", "definition": "The energy of the path's end less that of the reactants apart.", "eV": {"r²SCAN+rVV10": -2.29, "HSE06-D3(BJ)": -2.24, "rev-vdW-DF2": -1.85, "RPBE": 0.99, "ωB97M-V": -2.26}, "agreement": "The slab's 4 methods with dispersion agree on the sign, and span 0.44 eV, or 19% of r²SCAN+rVV10's value. RPBE, without dispersion, has the opposite sign to r²SCAN+rVV10."}, {"quantity": "desorption energy of what leaves", "definition": "The energy of the products apart less that of the path's end. It includes the surface's relaxation afterwards, and no barrier to it was searched for.", "eV": {"r²SCAN+rVV10": 0.66, "HSE06-D3(BJ)": 0.58, "rev-vdW-DF2": 0.57, "RPBE": -0.57, "ωB97M-V": 0.59}, "agreement": "The slab's 4 methods with dispersion agree on the sign, and span 0.09 eV, or 14% of r²SCAN+rVV10's value. RPBE, without dispersion, has the opposite sign to r²SCAN+rVV10.", "zero_point_term_to_add_eV": {"r²SCAN+rVV10": -0.08}}], "rate_constants": {"about": "log₁₀ of rates in s⁻¹ over one saddle at one site, by harmonic transition-state theory. Each takes its method's energies, and r²SCAN+rVV10's quantum vibrations of the atoms that the zero-point terms cover, with those under 50 cm⁻¹ raised to that. The spread is that of the methods with dispersion. It isn't the whole error, since tunnelling, other paths, anharmonic motion and the other atoms' entropy are left out. None is given where a barrier is too low for the theory, or from a molecule that the method binds by under 3kT. They haven't been checked against measurements, and aren't rates of growth or etching.", "tables": [{"of": "Backwards from the path's end over the saddle. The molecule can desorb instead, so this doesn't rank gases by how readily they react.", "rates": [{"celsius": 100, "log10_per_second": {"r²SCAN+rVV10": null, "HSE06-D3(BJ)": null, "rev-vdW-DF2": 11.8, "RPBE": null, "ωB97M-V": 11.3}}, {"celsius": 200, "log10_per_second": {"r²SCAN+rVV10": null, "HSE06-D3(BJ)": null, "rev-vdW-DF2": 12.0, "RPBE": null, "ωB97M-V": 11.6}}, {"celsius": 300, "log10_per_second": {"r²SCAN+rVV10": null, "HSE06-D3(BJ)": null, "rev-vdW-DF2": 12.1, "RPBE": null, "ωB97M-V": 11.8}}, {"celsius": 400, "log10_per_second": {"r²SCAN+rVV10": null, "HSE06-D3(BJ)": null, "rev-vdW-DF2": 12.2, "RPBE": null, "ωB97M-V": 11.9}}]}]}, "notes": ["In the potential, 1 of the 33 paths that were found reached the product with no saddle."], "states": {"about": "All of these are r²SCAN+rVV10's, unless a key names another method. An atom's number is its place in the cell, and a bonded neighbour is any atom within about 1.3 times the sum of the covalent radii, which at a saddle can be a mere contact. Energies count from the surface before the step, with any arriving gas far away. An imaginary wavenumber is from DFT's curvature along a direction that the optimiser's model gave, so its size is a lower limit. Stiff vibrations are the harmonic ones above 1300 cm⁻¹, of the atoms around the reacting bonds alone. A slab's gap and edges are those of the whole thin slab at its k-points, surface states and underside included, so they aren't the material's own. Where a molecule has no bound empty level, its LUMO is a state of its box. The dipole is the whole cell's, and is positive where its positive end is on top.", "in_order": [{"state": "the surface before the step", "is": "a minimum", "lengths_Å": {"O104–H112": 0.98}, "stiff_vibrations_per_cm": [3486], "bonded_neighbours_Å": {"O104": "H112 0.98, Hf100 2.15, Hf96 2.18", "O106": "Hf99 1.96, Hf94 2.01", "H112": "O104 0.98"}, "bader_charges_e": {"O104": -1.33, "O106": -1.28, "H112": 0.62}, "gap_eV": {"r²SCAN+rVV10": 4.83, "HSE06-D3(BJ)": 5.98}, "band_edges_from_the_vacuum_eV": {"r²SCAN+rVV10": {"highest_filled": -7.1, "lowest_empty": -2.27}, "HSE06-D3(BJ)": {"highest_filled": -7.83, "lowest_empty": -1.85}}, "dipole_e_Å": -0.01}, {"state": "the arriving gas", "is": "a molecule of SnC₈H₂₄N₄", "lengths_Å": {"Sn121–N132": 2.03}, "bonded_neighbours_Å": {"Sn121": "N123 2.03, N141 2.03, N150 2.03, N132 2.03", "N132": "C133 1.45, C131 1.45, Sn121 2.03"}, "bader_charges_e": {"Sn121": 2.14, "N132": -1.23}, "homo_lumo_gap_eV": {"r²SCAN+rVV10": 3.89, "HSE06-D3(BJ)": 4.82}}, {"state": "the path's start", "is": "a minimum", "energy_eV": -2.14, "lengths_Å": {"H112–N132": 1.58, "Sn121–O106": 2.2, "O104–H112": 1.05, "Sn121–N132": 2.1}, "bonded_neighbours_Å": {"O104": "H112 1.05, Hf96 2.11, Hf100 2.12", "O106": "Hf99 2.06, Hf94 2.07, Sn121 2.20", "H112": "O104 1.05", "Sn121": "N123 2.10, N132 2.10, N141 2.13, N150 2.13, O106 2.20", "N132": "C131 1.46, C133 1.46, Sn121 2.10"}, "bader_charges_e": {"O104": -1.33, "O106": -1.32, "H112": 0.61, "Sn121": 2.23, "N132": -1.2, "sum over the atoms from the gas": 0.13}, "gap_eV": {"r²SCAN+rVV10": 2.95, "HSE06-D3(BJ)": 3.99}, "dipole_e_Å": 0.4, "other_bonds_since_the_reactants": "Hf99–N141 formed"}, {"state": "the saddle", "is": "a saddle", "energy_eV": -2.13, "lengths_Å": {"H112–N132": 1.4, "Sn121–O106": 2.18, "O104–H112": 1.13, "Sn121–N132": 2.13}, "angles_deg": {"O104–H112–N132": 169, "Sn121–N132–H112": 106, "N132–Sn121–O106": 85}, "imaginary_wavenumber_per_cm": 178, "bonded_neighbours_Å": {"O104": "H112 1.13, Hf96 2.09, Hf100 2.10", "O106": "Hf99 2.06, Hf94 2.08, Sn121 2.18", "H112": "O104 1.13", "Sn121": "N123 2.10, N141 2.12, N132 2.13, N150 2.13, O106 2.18", "N132": "C131 1.47, C133 1.47, Sn121 2.13"}, "bader_charges_e": {"O104": -1.33, "O106": -1.32, "H112": 0.58, "Sn121": 2.23, "N132": -1.19}, "gap_eV": {"r²SCAN+rVV10": 3.03, "HSE06-D3(BJ)": 4.07}, "dipole_e_Å": 0.44, "other_bonds_since_the_reactants": "Hf99–N141 formed"}, {"state": "the path's end", "is": "a minimum", "energy_eV": -2.29, "lengths_Å": {"H112–N132": 1.07, "Sn121–O106": 2.13, "O104–H112": 1.61, "Sn121–N132": 2.21}, "bonded_neighbours_Å": {"O104": "Hf96 2.01, Hf100 2.04", "O106": "Hf99 2.09, Hf94 2.11, Sn121 2.13", "H112": "N132 1.07", "Sn121": "N123 2.10, N141 2.11, N150 2.12, N132 2.21, O106 2.13", "N132": "H112 1.07, C133 1.48, C131 1.48, Sn121 2.21"}, "bader_charges_e": {"O104": -1.32, "O106": -1.32, "H112": 0.52, "Sn121": 2.23, "N132": -1.17}, "gap_eV": {"r²SCAN+rVV10": 3.25, "HSE06-D3(BJ)": 4.27}, "dipole_e_Å": 0.68, "other_bonds_since_the_reactants": "Hf99–N141 formed"}, {"state": "the surface after the step", "is": "a minimum", "lengths_Å": {"Sn121–O106": 2.02}, "bonded_neighbours_Å": {"O104": "Hf96 1.98, Hf100 2.01", "O106": "Sn121 2.02, Hf99 2.07, Hf94 2.08", "Sn121": "O106 2.02, O115 2.31, N123 2.04, N150 2.09, N141 2.11"}, "bader_charges_e": {"O104": -1.31, "O106": -1.31, "Sn121": 2.24}, "gap_eV": {"r²SCAN+rVV10": 3.58, "HSE06-D3(BJ)": 4.61}, "band_edges_from_the_vacuum_eV": {"r²SCAN+rVV10": {"highest_filled": -5.1, "lowest_empty": -1.52}, "HSE06-D3(BJ)": {"highest_filled": -5.74, "lowest_empty": -1.12}}, "dipole_e_Å": 0.49, "other_bonds_since_the_reactants": "Hf99–N141 and O115–Sn121 formed"}, {"state": "the leaving gas", "is": "a molecule of C₂H₇N", "lengths_Å": {"H112–N132": 1.01}, "bonded_neighbours_Å": {"H112": "N132 1.01", "N132": "H112 1.01, C131 1.45, C133 1.45"}, "bader_charges_e": {"H112": 0.34, "N132": -1.03}, "homo_lumo_gap_eV": {"r²SCAN+rVV10": 5.15, "HSE06-D3(BJ)": 5.61}}]}, "structures": {"about": "Positions in Å of the reacting groups and the atoms that hold them, with the vacuum along +z. The slab is periodic in its plane, so two bonded atoms may be printed a cell apart. The minima and saddles are r²SCAN+rVV10's.", "the path's start": "Hf94 1.67 7.98 15.51; Hf96 1.66 2.79 15.55; Hf99 3.75 5.45 15.96; Hf100 -1.31 5.37 15.75; O104 0.42 4.30 16.36; O106 2.24 6.52 16.86; H112 0.72 4.59 17.32; Sn121 2.46 6.24 19.03; C122 3.98 6.21 21.83; N123 2.82 5.83 21.05; C124 1.67 5.78 21.93; H125 4.26 5.41 22.54; H126 3.79 7.12 22.44; H127 4.85 6.42 21.22; H128 0.76 5.56 21.38; H129 1.51 6.73 22.46; H130 1.79 5.00 22.70; C131 -0.51 5.53 19.07; N132 0.81 4.95 18.85; C133 0.93 3.64 19.49; H134 -0.68 6.36 18.37; H135 -0.69 5.92 20.08; H136 -1.28 4.78 18.86; H137 0.23 2.94 19.01; H138 1.93 3.24 19.37; H139 0.69 3.65 20.56; C140 5.17 7.15 18.50; N141 4.43 5.89 18.29; C142 5.16 4.80 18.96; H143 6.19 7.03 18.14; H144 4.69 7.97 17.95; H145 5.23 7.43 19.56; H146 6.18 4.73 18.56; H147 4.67 3.84 18.79; H148 5.23 4.95 20.04; C149 0.65 8.67 19.28; N150 2.07 8.32 19.23; C151 2.75 8.95 20.36; H152 0.13 8.27 18.42; H153 0.54 9.76 19.24; H154 0.16 8.32 20.20; H155 3.82 8.75 20.33; H156 2.36 8.62 21.33; H157 2.62 10.04 20.29", "the saddle": "Hf94 1.67 7.98 15.51; Hf96 1.64 2.82 15.56; Hf99 3.75 5.45 15.95; Hf100 -1.29 5.35 15.75; O104 0.42 4.29 16.38; O106 2.24 6.51 16.86; H112 0.71 4.58 17.43; Sn121 2.46 6.20 19.00; C122 3.93 6.19 21.80; N123 2.79 5.75 21.03; C124 1.65 5.68 21.91; H125 4.25 5.40 22.50; H126 3.71 7.08 22.41; H127 4.79 6.44 21.18; H128 0.75 5.35 21.39; H129 1.42 6.64 22.40; H130 1.83 4.96 22.72; C131 -0.51 5.44 19.08; N132 0.81 4.88 18.80; C133 0.95 3.55 19.42; H134 -0.75 6.24 18.37; H135 -0.62 5.87 20.08; H136 -1.28 4.67 18.96; H137 0.25 2.86 18.94; H138 1.96 3.17 19.25; H139 0.75 3.55 20.49; C140 5.17 7.17 18.49; N141 4.43 5.90 18.29; C142 5.18 4.81 18.96; H143 6.19 7.05 18.13; H144 4.68 7.97 17.93; H145 5.23 7.45 19.54; H146 6.17 4.72 18.52; H147 4.66 3.86 18.84; H148 5.30 4.99 20.03; C149 0.60 8.60 19.25; N150 2.02 8.27 19.22; C151 2.67 8.91 20.36; H152 0.10 8.16 18.39; H153 0.46 9.69 19.18; H154 0.10 8.26 20.17; H155 3.75 8.73 20.35; H156 2.27 8.58 21.33; H157 2.52 10.00 20.30", "the path's end": "Hf94 1.66 7.99 15.51; Hf96 1.60 2.85 15.56; Hf99 3.76 5.45 15.95; Hf100 -1.25 5.33 15.74; O104 0.40 4.28 16.30; O106 2.24 6.52 16.90; H112 0.83 4.68 17.80; Sn121 2.53 6.28 19.00; C122 3.96 6.18 21.78; N123 2.80 5.77 21.02; C124 1.67 5.74 21.92; H125 4.29 5.37 22.46; H126 3.76 7.06 22.41; H127 4.81 6.43 21.15; H128 0.74 5.46 21.41; H129 1.49 6.70 22.42; H130 1.82 4.99 22.71; C131 -0.51 5.45 19.10; N132 0.83 4.88 18.84; C133 0.98 3.56 19.49; H134 -0.71 6.26 18.40; H135 -0.60 5.85 20.11; H136 -1.28 4.68 18.95; H137 0.25 2.88 19.05; H138 1.98 3.18 19.29; H139 0.82 3.63 20.56; C140 5.23 7.22 18.50; N141 4.49 5.95 18.30; C142 5.25 4.86 18.95; H143 6.25 7.10 18.13; H144 4.74 8.03 17.95; H145 5.30 7.51 19.55; H146 6.24 4.78 18.50; H147 4.73 3.91 18.81; H148 5.37 5.02 20.02; C149 0.61 8.63 19.29; N150 2.03 8.32 19.27; C151 2.68 8.95 20.42; H152 0.12 8.21 18.42; H153 0.47 9.72 19.23; H154 0.10 8.28 20.20; H155 3.76 8.76 20.41; H156 2.28 8.61 21.38; H157 2.54 10.03 20.36"}, "notes_on_the_results": {"doubts": ["One of the potential's lowest adsorbed complexes reacted as DFT relaxed it, by this step or another, so there may be a way with no barrier, or a deeper well before the saddle.", "In the saddle the molecule comes within 2.8 Å of its periodic image, so the values are those of a crowded layer.", "This path's product lies 0.7 eV above the lowest that was found in r²SCAN+rVV10, so the rise to it is this path's alone, and the step's may be far lower."]}, "run_times": ["search for the step's paths with the learned potential PET-MAD and D3(BJ) (157 atoms): 8,638 s on 16 vCPUs (AMD EPYC).", "first guesses at the step's saddles with the learned potential PET-MAD and D3(BJ) (157 atoms): 1,324 s on 16 vCPUs (AMD EPYC).", "searches for saddles and their ends with a learned potential, and not DFT, 3 runs (157 atoms): 37 to 261 s each on one shared H100.", "turning groups about their bonds, with no energies: 4 s on 4 vCPUs (AMD EPYC).", "relaxations with a learned potential, and not DFT, 2 runs (147 to 157 atoms): 31 to 70 s each on one shared H100.", "checks of the proposed structures with the learned potential PET-MAD and D3(BJ), 2 runs (157 atoms): 145 to 701 s each on 8 vCPUs (AMD EPYC).", "r²SCAN+rVV10 relaxation in our DFT code, with the learned potential PET-MAD choosing the steps, 10 runs (120 to 157 atoms): 52 to 381 s each on 16 vCPUs (AMD EPYC, Intel Xeon).", "r²SCAN+rVV10 single point in our DFT code, with a search for lower electronic states, 13 runs (120 to 157 atoms): 103 to 462 s each on 16 vCPUs (AMD EPYC, AMD EPYC 9R45, Intel Xeon, Intel Xeon 6975P-C).", "r²SCAN+rVV10 relaxation of a molecule in our DFT code, with the learned potential PET-MAD choosing the steps (37 atoms): 37 s on 16 vCPUs (AMD EPYC).", "r²SCAN+rVV10 single point of a molecule in our DFT code, with a search for lower electronic states (37 atoms): 30 s on 16 vCPUs (AMD EPYC).", "r²SCAN+rVV10 search for saddles and their ends in our DFT code, with the learned potential PET-MAD choosing the steps (157 atoms): 967 s on 16 vCPUs (AMD EPYC).", "search for the lowest product with the learned potential PET-MAD and D3(BJ) (157 atoms): 1,475 s on 16 vCPUs (AMD EPYC).", "r²SCAN+rVV10 relaxation of a molecule in our DFT code, with the learned potential PET-MAD choosing the steps, 2 runs (10 atoms): 21 to 30 s each on 8 vCPUs (AMD EPYC).", "r²SCAN+rVV10 single point of a molecule in our DFT code, with a search for lower electronic states, 2 runs (10 atoms): 19 to 30 s each on 8 vCPUs (AMD EPYC).", "rev-vdW-DF2 single point in our DFT code, with a search for lower electronic states, 2 runs (120 to 147 atoms): 59 to 68 s each on 16 vCPUs (AMD EPYC).", "RPBE single point in our DFT code, with a search for lower electronic states, 2 runs (120 to 147 atoms): 52 to 84 s each on 16 vCPUs (AMD EPYC).", "HSE06-D3(BJ) single point in our DFT code, with a search for lower electronic states (147 atoms): 27 s on one H100.", "ωB97M-V single point in our DFT code, with a search for lower electronic states (147 atoms): 45 s on one H100.", "rev-vdW-DF2 single point of a molecule in our DFT code, with a search for lower electronic states (37 atoms): 29 s on 16 vCPUs (AMD EPYC).", "RPBE single point of a molecule in our DFT code, with a search for lower electronic states (37 atoms): 18 s on 16 vCPUs (AMD EPYC).", "HSE06-D3(BJ) single point of a molecule in our DFT code, with a search for lower electronic states (37 atoms): 10 s on one H200.", "ωB97M-V single point of a molecule in our DFT code, with a search for lower electronic states (37 atoms): 23 s on one H200.", "rev-vdW-DF2 single point of a molecule in our DFT code, with a search for lower electronic states (10 atoms): 15 s on 8 vCPUs (AMD EPYC).", "RPBE single point of a molecule in our DFT code, with a search for lower electronic states (10 atoms): 8 s on 8 vCPUs (AMD EPYC).", "HSE06-D3(BJ) single point of a molecule in our DFT code, with a search for lower electronic states (10 atoms): 19 s on 8 vCPUs (AMD EPYC).", "ωB97M-V single point of a molecule in our DFT code, with a search for lower electronic states (10 atoms): 45 s on 8 vCPUs (AMD EPYC).", "HSE06-D3(BJ) single point in our DFT code, with a search for lower electronic states (120 atoms): 22 s on one H200.", "ωB97M-V single point in our DFT code, with a search for lower electronic states (120 atoms): 52 s on one H200.", "rev-vdW-DF2 single points on 4 structures in our DFT code, with a search for lower electronic states (157 atoms): 206 s on 16 vCPUs (AMD EPYC).", "RPBE single points on 4 structures in our DFT code, with a search for lower electronic states (157 atoms): 296 s on 16 vCPUs (AMD EPYC).", "HSE06-D3(BJ) single points on 4 structures in our DFT code, with a search for lower electronic states (157 atoms): 92 s on one H100.", "ωB97M-V single points on 4 structures in our DFT code, with a search for lower electronic states (157 atoms): 169 s on one H100.", "r²SCAN+rVV10 force constants by finite differences in our DFT code, 6 runs (37 to 157 atoms): 402 to 1,264 s each on 16 vCPUs (AMD EPYC).", "r²SCAN+rVV10 force constants by finite differences in our DFT code (10 atoms): 179 s on 8 vCPUs (AMD EPYC)."]}